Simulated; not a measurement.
{"formula": "Ba2PO3N", "space_group": "Pnma", "property": "refractive index and optical absorption", "method": {"name": "r²SCAN by independent particles, moved to HSE06's gap, without excitons, local fields, phonons or spin–orbit coupling", "program": "dft", "known_error": "In our tests on 54 crystals with direct gaps over 1.2 eV, it missed the refractive index measured below the gap by 3% on average, while Abbe numbers were about a quarter too high, and absorption near the edge was often only half the measured."}, "notes": ["The remaining notes are on the crystal's structure and ground state.", "The gap in r²SCAN is typically 20 to 30% too narrow, by our tests."], "values": {"refractive_index_at_long_wavelengths": 1.88, "electronic_permittivity": 3.54, "refractive_index_at_589_nm": 1.91, "refractive_index_at_589_nm_by_polarisation": {"along a": 1.92, "along b": 1.9, "along c": 1.91}, "birefringence_at_long_wavelengths": 0.015, "birefringence_at_589_nm": 0.016, "abbe_number": 42, "onset_of_direct_absorption_at_1_per_μm_eV": 5.11, "onset_above_band_gap_eV": 0.16, "onset_of_direct_absorption_at_10_per_μm_eV": 5.72, "direct_absorption_at_589_nm_per_μm": 0, "efficiency_of_an_ideal_solar_cell_0.5_μm_thick_by_direct_absorption_percent": 0.0}, "structure": {"cell": {"a": 7.567, "b": 5.771, "c": 10.287}, "sites": [["Ba", "4c", -0.0025, 0.25, 0.1956], ["Ba", "4c", 0.3413, 0.25, 0.9147], ["P", "4c", 0.2704, 0.25, 0.5778], ["O", "4c", 0.4785, 0.25, 0.5825], ["O", "8d", 0.2107, 0.0323, 0.6601], ["N", "4c", 0.1835, 0.25, 0.438]], "relaxed_in": "r²SCAN", "starting_structure": "a calculated one from the Open Quantum Materials Database"}, "ground_state": {"method": "r²SCAN", "program": "dft", "energy_above_hull_meV_per_atom": 0, "magnetic_order": "none"}, "notes_on_the_results": {"notes": ["Every transition is moved up by 0.85 eV, which makes the least direct gap 4.95 eV, as in HSE06. That is also its band gap.", "The transition across r²SCAN's least direct gap, at Γ, is forbidden or nearly so: its Kane energy 2|p|²/m is under 0.01 eV. The first transition at that point whose mean Kane energy is 1 eV or more lies 0.16 eV higher.", "Some polarisation reaches 1 per μm at 5.09 eV, and at 5.22 eV all of them do, a spread of 0.12 eV. By axis, it is first reached at 5.09 eV along a, 5.22 eV along b and 5.10 eV along c.", "Up to 12 eV, the mean ε₂, smoothed, has a peak of 4.4 at 8.5 eV.", "The onsets share the error of HSE06's gap. In our tests on crystals other than halides to which it gave 4 to 6 eV, HSE06 missed 14 measured band gaps by 0.4 eV on average, nearly always too narrow, and 28 edges of absorption by as much, either way."]}, "run_times": {"this_property": ["HSE06 single point with band energies (28 atoms, 18 k-points, bands at 4 k-points): 39 s on 16 vCPUs (AMD EPYC).", "r²SCAN single point with independent-particle optics, 2 runs (28 atoms, 54 k-points): 47 s (1 k-point for the optics, 92 empty bands) and 38 min (132 empty bands) on 4 vCPUs (AMD EPYC).", "Together these used 2.8 vCPU-hours."]}}